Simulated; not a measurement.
{"material": "amorphous Zr₀.₆Be₀.₄O₁.₆ on 4H-SiC", "family": "amorphous insulators on GaN and silicon carbide", "design": {"channel": "4H-SiC", "host": "Zr", "guest": "Be", "share": 0.4, "nitrogen": 0}, "what": "one cell of amorphous Zr₀.₆Be₀.₄O₁.₆", "formula": "Be17Zr26O69", "method": "Quenched from the melt with the learned potential PET-MAD, which also gave the vibrations, and relaxed with its cell in r²SCAN (our DFT code). The gap with vibrations is from one snapshot, so its difference from the gap at rest is noisy. A gap is at Γ. It passes over one filled level for every 20 anions, and up to as many empty ones that are spread over fewer than ten atoms. The optical permittivity is from r²SCAN in VASP.", "check_against_measurements": {"summary": "Barriers for holes were compared with 18 photoemission values from three groups, mostly of simple oxides on GaN. A change of insulator within one group's values was 0.63 eV off, against 1.03 eV for predicting no change, but among the metal oxides alone it was hardly better than predicting no change. Barriers for electrons failed the same check (1.6 eV off, no better than no change), and oxynitrides, the interface's own dipole and the other properties are unchecked.", "properties": {"barrier for holes": {"bar": "missed, with an error in a change of 0.63 eV, where 0.5 was allowed and predicting no change gives 1.03", "least_change_taken_as_resolved": "0.65 eV"}}, "failed": {"barrier for electrons": "an error in a change of 1.63 eV, against a bar of 0.50 and 1.60 for predicting no change"}}, "known_limit": "Against 12 measured cases on GaN and SiC, ten of this method's conduction edges were within about 0.8 eV, as often high as low. MgO's was about 3 eV too low, and that of an oxide of Al and Ti 1.5 eV too high. So a change in the barrier for electrons between insulators was no better than predicting none.", "caveats": ["By our own rule, a cell is partly crystallised if its cations' strongest Bragg peak is over half a perfect crystal's. Glassy ones have 0.15 to 0.4 of it, and some lie between.", "The hybrid's gaps of these glasses can miss those of real films by about 2 eV either way. Silica's is 9.9 eV against a measured 8.9 (Afanas'ev and Stesmans, 2000), and MgO's barriers on GaN are 2.3 eV for holes and 0.1 for electrons, against a measured 1.2 and 2.8 (Supardan and colleagues, 2019)."], "quench_ps": 13.8, "partly_crystallised": false, "density_g_cm3": 4.401, "optical_permittivity_zz": 3.93, "gap_ev": {"r2scan": 4.384, "hse06": 5.48, "dielectric_dependent_pbe0": 6.293, "dielectric_dependent_pbe0_with_vibrations": 6.155}, "cations": {"Be": {"anions_around": 3.647, "median_bond_angstrom": 1.61}, "Zr": {"anions_around": 6.385, "median_bond_angstrom": 2.123}}, "largest_force_left_ev_angstrom": 0.037, "structure_from_learned_potential": {"lattice_angstrom": [[11.113, 0.0, 0.0], [0.0, 11.113, 0.0], [0.0, 0.0, 11.113]], "sites_fractional": [["O", 0.7432, 0.3322, 0.7266], ["O", 0.4499, 0.7096, 0.3678], ["Zr", 0.2297, 0.442, 0.4828], ["Zr", 0.835, 0.3171, 0.5605], ["Be", 0.2838, 0.223, 0.0378], ["O", 0.0452, 0.9545, 0.2203], ["O", 0.1423, 0.5674, 0.8899], ["Zr", 0.9805, 0.5821, 0.0092], ["Be", 0.7404, 0.5462, 0.8894], ["O", 0.425, 0.3991, 0.8757], ["Be", 0.4019, 0.4033, 0.3269], ["O", 0.7196, 0.3972, 0.156], ["Zr", 0.2991, 0.6898, 0.6596], ["Be", 0.2764, 0.8227, 0.9675], ["Be", 0.8552, 0.3543, 0.8253], ["Be", 0.312, 0.6584, 0.3555], ["Zr", 0.5241, 0.6693, 0.9697], ["O", 0.4411, 0.6551, 0.8037], ["Be", 0.5386, 0.4338, 0.5475], ["O", 0.8445, 0.9713, 0.4423], ["O", 0.5269, 0.4128, 0.2601], ["O", 0.7607, 0.1753, 0.2108], ["Zr", 0.8022, 0.7799, 0.7745], ["Zr", 0.8426, 0.2769, 0.0678], ["O", 0.9874, 0.3467, 0.1618], ["O", 0.9617, 0.6781, 0.8369], ["O", 0.8778, 0.7253, 0.6016], ["Be", 0.728, 0.5386, 0.4622], ["O", 0.4046, 0.9495, 0.24], ["O", 0.7466, 0.0754, 0.7185], ["O", 0.213, 0.153, 0.154], ["O", 0.1995, 0.0749, 0.6951], ["O", 0.853, 0.5018, 0.5305], ["O", 0.6758, 0.8406, 0.6624], ["Zr", 0.5839, 0.3132, 0.7984], ["Zr", 0.1732, 0.4154, 0.2003], ["Zr", 0.9559, 0.8431, 0.4955], ["O", 0.5148, 0.1916, 0.3514], ["O", 0.0064, 0.744, 0.3602], ["O", 0.5087, 0.0372, 0.5368], ["O", 0.0978, 0.9468, 0.5364], ["Be", 0.7755, 0.5184, 0.2082], ["O", 0.9996, 0.2282, 0.5917], ["O", 0.8523, 0.3363, 0.3707], ["O", 0.1065, 0.5809, 0.1445], ["O", 0.4247, 0.2315, 0.0894], ["Zr", 0.7878, 0.7867, 0.0813], ["Zr", 0.1266, 0.1282, 0.4955], ["O", 0.5521, 0.4744, 0.683], ["O", 0.2313, 0.3616, 0.0323], ["Zr", 0.2421, 0.4207, 0.8568], ["O", 0.7933, 0.9082, 0.2033], ["O", 0.0925, 0.3979, 0.3645], ["O", 0.3049, 0.0734, 0.4211], ["O", 0.9769, 0.7634, 0.0557], ["Be", 0.9819, 0.3106, 0.3203], ["Be", 0.442, 0.5156, 0.7642], ["O", 0.9304, 0.9187, 0.7121], ["Be", 0.1984, 0.1604, 0.8058], ["O", 0.4843, 0.229, 0.6802], ["O", 0.0497, 0.0091, 0.8796], ["Zr", 0.5388, 0.379, 0.0637], ["O", 0.7994, 0.9064, 0.9254], ["O", 0.6467, 0.6298, 0.5423], ["O", 0.7656, 0.5854, 0.7496], ["O", 0.0178, 0.1655, 0.3522], ["O", 0.3087, 0.5197, 0.3028], ["O", 0.2629, 0.7593, 0.2602], ["O", 0.8827, 0.2303, 0.8927], ["O", 0.1143, 0.7126, 0.6742], ["Zr", 0.1101, 0.0422, 0.0559], ["Zr", 0.6748, 0.2948, 0.329], ["Zr", 0.9594, 0.5685, 0.6593], ["Zr", 0.1164, 0.9236, 0.7297], ["O", 0.4241, 0.3978, 0.478], ["O", 0.6456, 0.2624, 0.9654], ["Be", 0.6438, 0.7667, 0.5457], ["Zr", 0.6883, 0.0142, 0.5575], ["O", 0.208, 0.8843, 0.0734], ["Be", 0.3356, 0.8459, 0.1618], ["O", 0.3581, 0.8341, 0.5773], ["Be", 0.0604, 0.3334, 0.6761], ["O", 0.2646, 0.6267, 0.4921], ["O", 0.3047, 0.3047, 0.3004], ["O", 0.6152, 0.4944, 0.9262], ["Be", 0.66, 0.5653, 0.6637], ["Zr", 0.3736, 0.1345, 0.2421], ["O", 0.2422, 0.2629, 0.5438], ["Zr", 0.4162, 0.1992, 0.5172], ["O", 0.1527, 0.2906, 0.778], ["O", 0.7114, 0.5681, 0.3214], ["O", 0.1005, 0.4613, 0.6047], ["O", 0.8391, 0.6069, 0.127], ["O", 0.724, 0.1811, 0.4868], ["O", 0.2131, 0.8006, 0.8435], ["O", 0.9461, 0.3994, 0.7316], ["Zr", 0.0913, 0.7738, 0.2071], ["O", 0.3956, 0.7897, 0.0291], ["O", 0.4639, 0.5517, 0.0938], ["O", 0.6145, 0.8613, 0.448], ["Zr", 0.5457, 0.6123, 0.2571], ["Zr", 0.4372, 0.899, 0.4277], ["Be", 0.1087, 0.6917, 0.8234], ["O", 0.7084, 0.7004, 0.924], ["O", 0.2382, 0.1361, 0.9358], ["O", 0.3143, 0.5026, 0.698], ["Zr", 0.8693, 0.0523, 0.8463], ["O", 0.9346, 0.1051, 0.0786], ["O", 0.6151, 0.7266, 0.1363], ["O", 0.6577, 0.4042, 0.4848], ["O", 0.8526, 0.4554, 0.9388], ["Zr", 0.8879, 0.0473, 0.2611]]}, "structure_after_r2scan": {"lattice_angstrom": [[11.223, 0.091, -0.166], [0.091, 11.131, 0.166], [-0.166, 0.166, 10.967]], "sites_fractional": [["O", 0.7416, 0.334, 0.7256], ["O", 0.449, 0.7065, 0.3688], ["Zr", 0.2322, 0.4454, 0.4904], ["Zr", 0.8368, 0.3183, 0.5621], ["Be", 0.2827, 0.2256, 0.0382], ["O", 0.0493, 0.9516, 0.2212], ["O", 0.1411, 0.5663, 0.8829], ["Zr", 0.9792, 0.5788, 0.012], ["Be", 0.7375, 0.5472, 0.8905], ["O", 0.4263, 0.4007, 0.8749], ["Be", 0.4022, 0.4037, 0.3291], ["O", 0.7166, 0.3971, 0.1575], ["Zr", 0.2925, 0.6925, 0.6581], ["Be", 0.2729, 0.8221, 0.9661], ["Be", 0.8529, 0.3554, 0.8241], ["Be", 0.3128, 0.6564, 0.3543], ["Zr", 0.5237, 0.6737, 0.9657], ["O", 0.4349, 0.654, 0.7995], ["Be", 0.5409, 0.4334, 0.5461], ["O", 0.8477, 0.9658, 0.4433], ["O", 0.5248, 0.4138, 0.261], ["O", 0.7649, 0.1747, 0.2142], ["Zr", 0.8026, 0.7805, 0.7759], ["Zr", 0.8407, 0.2787, 0.0681], ["O", 0.9869, 0.3489, 0.1603], ["O", 0.9604, 0.6759, 0.8353], ["O", 0.8714, 0.7263, 0.5985], ["Be", 0.7261, 0.5382, 0.4608], ["O", 0.4005, 0.9479, 0.2399], ["O", 0.7473, 0.0724, 0.718], ["O", 0.2127, 0.1587, 0.1567], ["O", 0.1985, 0.0775, 0.698], ["O", 0.8517, 0.5024, 0.5291], ["O", 0.675, 0.8384, 0.6599], ["Zr", 0.5862, 0.3148, 0.7992], ["Zr", 0.174, 0.4089, 0.2035], ["Zr", 0.9637, 0.8378, 0.4987], ["O", 0.5188, 0.1887, 0.3513], ["O", 0.0124, 0.7403, 0.3635], ["O", 0.5122, 0.0339, 0.5406], ["O", 0.0959, 0.9532, 0.5396], ["Be", 0.775, 0.5142, 0.2101], ["O", 0.0042, 0.2334, 0.5887], ["O", 0.8534, 0.3381, 0.3705], ["O", 0.1088, 0.5767, 0.1444], ["O", 0.4243, 0.2327, 0.0883], ["Zr", 0.7864, 0.7836, 0.0847], ["Zr", 0.1316, 0.1321, 0.4973], ["O", 0.5506, 0.4772, 0.6812], ["O", 0.232, 0.3638, 0.0312], ["Zr", 0.2427, 0.4228, 0.8538], ["O", 0.7988, 0.9049, 0.2037], ["O", 0.0971, 0.3892, 0.3685], ["O", 0.3085, 0.073, 0.4232], ["O", 0.9739, 0.7587, 0.0563], ["Be", 0.9821, 0.3098, 0.3219], ["Be", 0.4407, 0.5151, 0.7613], ["O", 0.9301, 0.9172, 0.7164], ["Be", 0.1995, 0.1622, 0.8068], ["O", 0.49, 0.2265, 0.6828], ["O", 0.0495, 0.0166, 0.8816], ["Zr", 0.5353, 0.3821, 0.0634], ["O", 0.7991, 0.9042, 0.9278], ["O", 0.6464, 0.6297, 0.5374], ["O", 0.7633, 0.5866, 0.75], ["O", 0.0176, 0.1632, 0.3509], ["O", 0.3053, 0.5168, 0.3058], ["O", 0.2632, 0.7565, 0.2554], ["O", 0.8765, 0.23, 0.8936], ["O", 0.1059, 0.72, 0.6667], ["Zr", 0.1116, 0.0466, 0.0596], ["Zr", 0.6755, 0.2922, 0.3295], ["Zr", 0.9558, 0.5688, 0.6598], ["Zr", 0.1124, 0.9288, 0.7331], ["O", 0.4261, 0.3966, 0.4798], ["O", 0.6449, 0.2649, 0.971], ["Be", 0.6502, 0.7662, 0.5403], ["Zr", 0.6913, 0.0122, 0.5543], ["O", 0.2061, 0.8856, 0.069], ["Be", 0.333, 0.8462, 0.1595], ["O", 0.3578, 0.8328, 0.5772], ["Be", 0.0596, 0.3363, 0.6755], ["O", 0.2604, 0.6303, 0.4894], ["O", 0.3114, 0.3022, 0.301], ["O", 0.6136, 0.4984, 0.9264], ["Be", 0.6575, 0.567, 0.6633], ["Zr", 0.3766, 0.1349, 0.242], ["O", 0.2491, 0.263, 0.5473], ["Zr", 0.4194, 0.1978, 0.5187], ["O", 0.1547, 0.293, 0.7779], ["O", 0.7108, 0.5689, 0.3186], ["O", 0.0984, 0.4658, 0.6058], ["O", 0.8412, 0.6015, 0.1293], ["O", 0.7287, 0.1809, 0.488], ["O", 0.2083, 0.7976, 0.8417], ["O", 0.945, 0.3964, 0.7313], ["Zr", 0.0913, 0.7712, 0.2073], ["O", 0.3937, 0.7909, 0.0272], ["O", 0.4637, 0.5559, 0.0902], ["O", 0.6154, 0.863, 0.4414], ["Zr", 0.5441, 0.6137, 0.2569], ["Zr", 0.4383, 0.8982, 0.4289], ["Be", 0.104, 0.6916, 0.8185], ["O", 0.7078, 0.7008, 0.9234], ["O", 0.2397, 0.1368, 0.9388], ["O", 0.3141, 0.5024, 0.6908], ["Zr", 0.8681, 0.0516, 0.8511], ["O", 0.9354, 0.1062, 0.0803], ["O", 0.6146, 0.7275, 0.1341], ["O", 0.6584, 0.4039, 0.4841], ["O", 0.8501, 0.4542, 0.9389], ["Zr", 0.8911, 0.0434, 0.2628]]}, "run_times": ["r²SCAN and HSE06 on the channel's crystal in our DFT code (8 atoms): 8 s on 16 vCPUs (Intel Xeon).", "melt, quench and vibrations of the glass with PET-MAD, 6 runs (112 atoms): 928 to 2,908 s each on 4 vCPUs (AMD EPYC, Intel Xeon).", "r²SCAN relaxation of the glass in our DFT code, 6 runs (112 atoms): 123 to 518 s each on 16 vCPUs (AMD EPYC, Intel Xeon).", "levels of the glass in our DFT code, once with HSE06 and twice with dielectric-dependent PBE0, 6 runs (112 atoms): 286 to 449 s each on 16 vCPUs (AMD EPYC, Intel Xeon).", "melt and quench of the insulator on the channel with PET-MAD, 10 runs (284 atoms): 678 to 1,928 s each on 16 vCPUs (Intel Xeon).", "r²SCAN relaxation of the stack in our DFT code, 10 runs (380 atoms): 166 to 550 s each on 16 vCPUs (AMD EPYC, Intel Xeon)."]}